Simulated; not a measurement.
{"material": "amorphous SiO₂/largely crystalline HfO₂ with an oxide layer of 50% Ce and 50% Mg", "family": "dipole layers between amorphous silica and largely crystalline hafnia", "design": {"dopant": "Ce", "codopant": "Mg", "share": 50}, "added_cations_1e14_per_cm2": {"Ce": 3.63, "Mg": 3.63}, "method": "Learned potentials made this structure. NEP89 quenched the two films, and PET-MAD relaxed them, and then, with every mass set to 25 u, melted the middle of the stack at 5000 K, held it at 3200 K for 4.5 ps, cooled it to 1400 K in 9 ps and then to 100 K, and relaxed it. r²SCAN at 500 eV (PAW, Γ point, dipole correction) then relaxed it for up to 12 steps, towards 0.12 eV/Å. Atoms tagged 0 stayed where the potentials put them, and those tagged 2 moved as one body. The undoped stacks' and crystalline oxides' values were calculated beforehand in the DFT code, with the same PAW files. A threshold shift is the vacuum step of a blank, which is the same stack with a layer of HfO₂, less this stack's.", "check_against_measurements": "This method missed its check: for six elements, differences between mean shifts were 0.32 V off, where 0.25 was allowed and predicting no change gives 0.44. That supports a large change's direction, and not its size. The other quantities are unchecked. No measured shift was compared for Ce.", "limits": "There is no silicon channel, gate metal or fixed charge, and the layer was put at the interface by hand. The potentials have no explicit long-range electrostatics. PET-MAD's energies favour large dipoles more than r²SCAN's do, so it probably exaggerates differences between layers. The slab's free faces can set its gap. The melt's height is fixed by an assumed volume for each oxide, which the added thickness mostly repeats.", "note": "This is one small glass. Its step scatters from glass to glass by 0.6 to 1.2 V, depending on the layer, so only the mean of many is a prediction. A state's shares are as the DFT code divides it among the atoms, and another division would give other shares.", "zero_of_the_shifts": "The blank only adds HfO₂ to HfO₂, which should shift nothing, yet its vacuum step lies 0.26 ± 0.05 V from that of the stack with no layer, for an unknown cause. So the zero of these shifts is unsure by about that much, and those from the blank were mostly more negative than the measured ones.", "threshold_shift_of_all_cells_V": {"mean": -0.422, "standard_error": 0.064, "cells": 125, "mean_from_the_stack_with_no_layer": -0.147}, "r2SCAN": {"vacuum_step_hafnia_less_silica_eV": -0.795, "slab_gap_eV": 1.098, "highest_filled_state_shares": {"O": 0.87, "Si": 0.01, "Hf": 0.01, "Ce": 0.11, "Mg": 0.01}, "lowest_empty_state_shares": {"O": 0.04, "Si": 0.0, "Hf": 0.0, "Ce": 0.96, "Mg": 0.0}, "threshold_shift_V": -0.73, "largest_force_left_eV_per_angstrom": 0.106, "dopants": {"Ce": {"effective_coordination_number": 4.77, "oxygen_bond_angstrom": 2.221, "share_of_its_oxygens_on_Si": 0.61, "share_of_its_oxygens_on_Hf": 0.33}, "Mg": {"effective_coordination_number": 4.48, "oxygen_bond_angstrom": 2.032, "share_of_its_oxygens_on_Si": 0.39, "share_of_its_oxygens_on_Hf": 0.61}}, "Si_O_Si_bridges": 38, "oxygens_on_one_Si": 20, "O_O_bonds": 0}, "structure_from_the_learned_potentials": {"cell_angstrom": [10.5, 10.5, 29.0], "elements": "O Si Si O O O Si O O O O Si O Si Si O Si Si O O O Si Si O O O O O O O O O Si O O O Si Si O O O Si O O O O Si O Si O Si O O O O Si O O Si Si O O Si Si O O Si O Si O O O Hf O O Hf O O Hf O O O Hf Hf Hf O O Hf O O Hf O O Hf O O O Hf O O O O O O Hf Hf O O O O O O O O O O O Hf Hf O O O O O O Hf Hf O O Hf O O Hf Hf Hf O O O O Hf O Hf Hf Hf O O O O O O Ce Mg Mg O O Ce O Mg O Ce O Ce O Mg", "tags": "11011110011110101111101110110111100101000000001100000110011111001001000012212211222112212211122211111112211121121222122111212212221122222111122111111111111111111111", "positions_angstrom": [[1.514, 2.623, 9.875], [1.749, 7.973, 9.499], [0.545, 3.571, 8.975], [9.591, 0.669, 12.856], [10.43, 4.692, 9.973], [4.878, 0.144, 10.725], [4.173, 3.224, 13.095], [4.433, 6.752, 5.388], [5.133, 9.379, 5.884], [8.823, 10.466, 17.476], [4.809, 5.468, 9.574], [10.16, 6.124, 10.66], [7.278, 5.171, 12.999], [8.955, 9.348, 7.025], [2.473, 4.687, 15.37], [5.259, 4.156, 5.444], [0.029, 10.116, 12.036], [7.483, 10.182, 16.635], [1.507, 5.355, 14.287], [0.309, 2.932, 12.237], [10.298, 6.023, 12.228], [8.358, 6.497, 8.279], [4.218, 7.82, 14.649], [5.855, 6.782, 11.603], [4.869, 4.358, 12.206], [4.256, 7.725, 7.826], [8.674, 6.566, 9.917], [0.398, 7.469, 10.173], [6.817, 6.023, 8.202], [2.879, 7.586, 13.773], [8.195, 2.852, 12.646], [6.251, 8.758, 9.912], [5.949, 10.324, 9.557], [9.848, 2.943, 8.001], [9.446, 10.3, 8.239], [3.75, 3.936, 14.572], [4.066, 5.213, 5.822], [1.583, 2.181, 11.459], [5.896, 3.523, 7.855], [5.955, 1.586, 5.929], [10.474, 4.151, 5.712], [6.244, 3.152, 6.309], [1.408, 8.662, 8.062], [2.59, 8.597, 5.821], [10.284, 9.016, 6.1], [8.441, 7.936, 7.599], [6.215, 5.174, 11.784], [9.457, 1.732, 10.412], [6.064, 0.06, 6.543], [7.864, 3.404, 6.122], [1.165, 8.214, 6.529], [2.559, 4.74, 5.375], [1.379, 4.453, 7.878], [7.382, 0.565, 9.704], [2.884, 2.663, 12.266], [1.242, 4.994, 6.326], [0.971, 6.608, 6.358], [2.485, 6.532, 9.341], [9.396, 2.063, 12.032], [8.967, 0.332, 9.708], [2.686, 8.822, 10.475], [6.817, 4.426, 10.378], [9.262, 3.897, 6.787], [3.867, 6.323, 8.615], [0.485, 8.88, 12.894], [5.434, 0.229, 8.043], [4.122, 8.143, 6.228], [9.543, 9.698, 10.752], [6.134, 4.733, 8.916], [9.126, 5.378, 7.428], [7.634, 10.082, 6.386], [3.843, 5.244, 7.421], [5.282, 4.841, 16.235], [5.464, 7.682, 21.809], [5.463, 10.405, 21.615], [0.013, 2.823, 16.935], [8.963, 7.681, 21.807], [7.215, 5.195, 23.57], [0.29, 7.783, 17.871], [7.133, 1.258, 19.835], [8.966, 10.404, 21.616], [0.213, 2.754, 23.62], [8.963, 3.902, 23.197], [8.95, 5.324, 19.405], [6.733, 2.471, 18.119], [3.712, 5.196, 23.57], [8.962, 2.43, 21.807], [3.522, 7.484, 17.845], [3.713, 8.004, 23.622], [7.213, 2.754, 23.625], [8.989, 10.32, 19.492], [3.877, 8.489, 16.103], [0.7, 8.354, 15.9], [8.965, 9.151, 23.198], [0.214, 8.003, 23.622], [0.214, 10.446, 23.572], [6.148, 0.381, 17.538], [1.764, 4.947, 19.458], [2.143, 8.995, 18.08], [1.069, 1.107, 17.36], [7.358, 3.997, 19.326], [7.18, 6.437, 19.958], [10.292, 8.924, 19.364], [0.212, 5.196, 23.57], [1.964, 3.901, 23.196], [0.789, 7.356, 14.109], [3.643, 5.959, 19.762], [5.853, 2.758, 16.1], [7.213, 10.444, 23.572], [3.856, 0.88, 19.851], [4.985, 9.037, 13.793], [8.965, 5.155, 21.612], [3.359, 5.679, 16.326], [1.964, 10.404, 21.615], [5.464, 5.156, 21.614], [5.464, 2.43, 21.809], [7.335, 9.161, 19.477], [5.464, 3.902, 23.197], [7.213, 6.566, 22.096], [5.108, 3.797, 18.157], [0.088, 1.189, 19.991], [0.207, 6.183, 20.055], [1.964, 2.43, 21.807], [8.997, 6.743, 17.982], [3.714, 2.754, 23.623], [3.713, 1.315, 22.098], [5.591, 5.218, 19.481], [7.214, 8.003, 23.624], [1.963, 5.155, 21.614], [1.964, 9.151, 23.198], [8.404, 2.622, 17.118], [7.314, 0.544, 15.259], [0.213, 6.566, 22.096], [5.464, 9.152, 23.198], [0.212, 1.315, 22.097], [1.963, 7.682, 21.805], [3.713, 10.445, 23.573], [1.681, 3.675, 16.306], [10.36, 4.131, 18.504], [1.917, 1.117, 19.197], [1.715, 6.396, 18.028], [7.213, 1.316, 22.098], [3.713, 6.566, 22.096], [5.569, 10.182, 19.518], [7.177, 4.974, 15.704], [9.628, 6.375, 14.69], [9.817, 3.255, 15.049], [4.738, 8.52, 18.999], [5.557, 6.321, 17.74], [3.057, 0.625, 15.361], [7.586, 6.969, 14.421], [7.544, 7.833, 11.06], [7.132, 7.631, 18.207], [5.25, 6.573, 14.826], [2.208, 3.047, 19.157], [7.689, 2.95, 14.794], [7.94, 8.167, 12.908], [10.301, 4.585, 13.6], [7.201, 8.612, 16.436], [4.496, 8.692, 11.579], [5.186, 2.048, 13.518], [4.962, 0.566, 15.128], [1.305, 0.575, 11.56], [1.872, 9.953, 16.353]]}, "structure_after_r2SCAN": {"cell_angstrom": [10.5, 10.5, 29.0], "elements": "O Si Si O O O Si O O O O Si O Si Si O Si Si O O O Si Si O O O O O O O O O Si O O O Si Si O O O Si O O O O Si O Si O Si O O O O Si O O Si Si O O Si Si O O Si O Si O O O Hf O O Hf O O Hf O O O Hf Hf Hf O O Hf O O Hf O O Hf O O O Hf O O O O O O Hf Hf O O O O O O O O O O O Hf Hf O O O O O O Hf Hf O O Hf O O Hf Hf Hf O O O O Hf O Hf Hf Hf O O O O O O Ce Mg Mg O O Ce O Mg O Ce O Ce O Mg", "tags": "11011110011110101111101110110111100101000000001100000110011111001001000012212211222112212211122211111112211121121222122111212212221122222111122111111111111111111111", "positions_angstrom": [[1.478, 2.59, 9.84], [1.723, 7.993, 9.5], [0.545, 3.571, 8.975], [9.491, 0.635, 12.822], [10.43, 4.685, 9.978], [4.842, 0.061, 10.716], [4.056, 3.235, 12.968], [4.433, 6.752, 5.388], [5.133, 9.379, 5.884], [8.436, 10.254, 17.199], [4.814, 5.475, 9.569], [10.102, 6.122, 10.609], [7.214, 5.038, 13.0], [8.955, 9.348, 7.025], [2.16, 4.584, 15.178], [5.259, 4.156, 5.444], [-0.072, 10.092, 11.995], [7.068, 10.079, 16.385], [1.231, 5.228, 14.066], [0.202, 2.904, 12.194], [10.108, 6.067, 12.182], [8.358, 6.497, 8.279], [3.935, 7.715, 14.476], [5.914, 6.748, 11.589], [4.773, 4.398, 12.132], [4.256, 7.725, 7.826], [8.634, 6.557, 9.906], [0.364, 7.434, 10.102], [6.817, 6.023, 8.202], [2.646, 7.432, 13.554], [8.046, 2.774, 12.492], [6.262, 8.734, 9.886], [5.928, 10.298, 9.549], [9.848, 2.943, 8.001], [9.446, 10.3, 8.239], [3.507, 3.882, 14.422], [4.066, 5.213, 5.822], [1.472, 2.15, 11.418], [5.896, 3.523, 7.855], [5.955, 1.586, 5.929], [10.474, 4.151, 5.712], [6.244, 3.152, 6.309], [1.408, 8.662, 8.062], [2.59, 8.597, 5.821], [10.284, 9.016, 6.1], [8.441, 7.936, 7.599], [6.189, 5.13, 11.758], [9.432, 1.693, 10.367], [6.064, 0.06, 6.543], [7.864, 3.404, 6.122], [1.165, 8.214, 6.529], [2.559, 4.74, 5.375], [1.379, 4.453, 7.878], [7.337, 0.575, 9.684], [2.807, 2.634, 12.144], [1.242, 4.994, 6.326], [0.971, 6.608, 6.358], [2.542, 6.586, 9.422], [9.306, 2.019, 11.982], [8.914, 0.311, 9.683], [2.58, 8.908, 10.475], [6.806, 4.394, 10.367], [9.262, 3.897, 6.787], [3.867, 6.323, 8.615], [0.4, 8.832, 12.781], [5.434, 0.229, 8.043], [4.122, 8.143, 6.228], [9.421, 9.649, 10.729], [6.134, 4.733, 8.916], [9.126, 5.378, 7.428], [7.634, 10.082, 6.386], [3.843, 5.244, 7.421], [4.932, 4.758, 16.041], [4.969, 7.601, 21.525], [4.968, 10.324, 21.332], [-0.323, 2.743, 16.745], [8.468, 7.6, 21.524], [6.72, 5.114, 23.286], [-0.158, 7.744, 17.591], [6.654, 1.193, 19.574], [8.471, 10.324, 21.332], [-0.282, 2.674, 23.336], [8.468, 3.822, 22.913], [8.482, 5.312, 19.113], [6.359, 2.4, 17.882], [3.217, 5.115, 23.287], [8.466, 2.35, 21.524], [3.069, 7.384, 17.618], [3.218, 7.923, 23.339], [6.718, 2.673, 23.342], [8.552, 10.215, 19.229], [3.509, 8.404, 15.889], [0.354, 8.31, 15.656], [8.47, 9.071, 22.915], [-0.281, 7.923, 23.338], [-0.281, 10.365, 23.289], [5.741, 0.287, 17.26], [1.269, 4.865, 19.165], [1.733, 8.93, 17.85], [0.658, 0.966, 17.093], [6.933, 3.958, 19.03], [6.7, 6.373, 19.695], [9.889, 8.862, 19.129], [-0.283, 5.115, 23.287], [1.469, 3.821, 22.913], [0.53, 7.234, 13.922], [3.161, 5.89, 19.461], [5.509, 2.65, 15.916], [6.718, 10.364, 23.289], [3.382, 0.806, 19.568], [4.726, 8.943, 13.64], [8.47, 5.074, 21.329], [2.997, 5.618, 16.125], [1.469, 10.323, 21.332], [4.969, 5.075, 21.33], [4.969, 2.35, 21.526], [6.872, 9.108, 19.254], [4.969, 3.821, 22.914], [6.718, 6.486, 21.813], [4.669, 3.696, 17.931], [-0.412, 1.12, 19.705], [-0.264, 6.126, 19.774], [1.469, 2.349, 21.524], [8.518, 6.752, 17.705], [3.218, 2.674, 23.339], [3.218, 1.234, 21.815], [5.122, 5.132, 19.222], [6.719, 7.922, 23.34], [1.468, 5.074, 21.33], [1.469, 9.07, 22.914], [8.075, 2.425, 16.939], [6.941, 0.449, 15.009], [-0.282, 6.485, 21.812], [4.969, 9.071, 22.915], [-0.283, 1.235, 21.814], [1.468, 7.601, 21.522], [3.218, 10.365, 23.29], [1.383, 3.547, 16.092], [9.9, 4.141, 18.203], [1.436, 0.963, 18.951], [1.23, 6.326, 17.734], [6.718, 1.235, 21.815], [3.218, 6.486, 21.812], [5.102, 10.118, 19.251], [6.853, 4.839, 15.619], [9.404, 6.251, 14.646], [9.48, 3.173, 14.891], [4.323, 8.442, 18.724], [5.132, 6.242, 17.51], [2.71, 0.554, 15.059], [7.367, 6.906, 14.43], [7.582, 7.887, 11.108], [6.618, 7.588, 18.006], [4.984, 6.484, 14.65], [1.622, 2.926, 18.855], [7.358, 2.862, 14.605], [7.881, 8.164, 12.981], [9.923, 4.56, 13.512], [6.712, 8.524, 16.195], [4.432, 8.572, 11.47], [5.101, 2.09, 13.388], [4.616, 0.525, 14.928], [1.194, 0.553, 11.522], [1.522, 9.881, 16.09]]}, "run_times": ["melt and quench of 2 cells with the learned potential PET-MAD, 64 runs (164 atoms): 2,116 to 5,305 s each on 4 vCPUs (AMD EPYC, Intel Xeon).", "r²SCAN relaxation, 128 runs (164 atoms): 418 to 20,547 s each on 16 vCPUs (AMD EPYC, Intel Xeon).", "HSE06 single point, 4 runs (164 atoms): 503 to 865 s each on 16 vCPUs (AMD EPYC, Intel Xeon)."]}